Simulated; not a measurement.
{"material": "amorphous La₂O₃", "defect": "Al in place of La", "method": "These results are calculated by density functional theory, in the hybrid HSE06 unless a key names another functional. The film is modelled by 6 periodic cells, with no surface, which were chosen from 9 for a low energy and a wide gap. First the learned potential PET-MAD-S 1.6 quenched them from the melt at about 400 K/ps, with springs to keep hot anions from pairing. r²SCAN then aged each by keeping whichever of over 100 local disturbances lowered it, and r²SCAN+rVV10 relaxed it to zero stress. Plain r²SCAN then relaxed its atoms once more. Each site is a random La atom of a cell. The film only relaxes about the defect, and isn't melted or annealed with it, so an impurity that was there during growth may be bonded otherwise. Our plane-wave PAW DFT code relaxed each charge at fixed volume and spin, first in r²SCAN (500 eV) from distorted starts and from the neighbouring charges' structures, and then in HSE06 (450 eV) from the best of those, at Γ. Spin–orbit coupling and zero-point motion are left out. Charged cells have Kumagai and Oba's correction, and vertical levels that of Gake et al., both in our own code, with the film's dielectric constants from perturbation theory in r²SCAN, at Γ in one to three of its cells.", "known_error": "In our tests, mostly on vacancies, H and main-group guests in oxides and nitrides, a site's thermodynamic level in HSE06 moved by 0.05 eV in VASP at the same structures (root mean square), by 0.2 in a cell four times as large, and by 0.2 with 60% more starts, which moved a mean of six sites by 0.1. Most hardly moved, and a few by 1 eV or more. Those starts moved HSE06's vertical levels by 0.4 eV, and formation energies in both HSE06 and r²SCAN by 0.2, apart from two sites in Si₃N₄. Where we compared them, HSE06's gaps of such cells lay from about 1.5 eV under measured ones (SiO₂ and AlN) to about 1 over (Nb₂O₅), so whether a level near an edge is in a real film's gap isn't settled.", "check_against_measurements": "In HSE06, eleven vertical levels in amorphous oxides were 0.9 eV from measured absorption, photoemission and detrapping energies (root mean square), which misses our bar of 0.6, though an absorption also has the attraction that these leave out. The error in a change was 1.2 eV, against 2.1 for predicting none. HSE06's thermodynamic levels in two silicate glasses failed against redox potentials in melts: under 80% of pairs were in order, and changes were worse than predicting none. A melt compensates each charge and these cells don't, and the errors follow the defect's charge, by about 1 eV for each unit.", "definitions": "A level is the Fermi level at which two relaxed charges are equal in energy, whatever barrier lies between them. A vertical level keeps the atoms of its first charge, and has no attraction between electron and hole. Each method's edges are its own highest filled and lowest empty levels of the same cell with nothing added. They can be tail states, and they and the film's own traps can lie on the miscoordinated atoms that a fast quench leaves. U is the level at which a charge gains an electron less that at which it loses one. It is given only at sites where every carrier is on or beside the defect, and the spin on the Al changes in both steps with no bond between anions made or broken, so its mean needn't be the difference of the mean levels. A carrier counts as spread if under about half of it lies in a sphere of 15 atoms' volume. So small a cell can't hold a shallow, hydrogen-like state. A state with no unpaired electron is spin-restricted. Each method has its own state of each charge, which is the lowest that it found, except that one with a spread carrier has to be 0.7 eV lower to count, and one with a carrier trapped elsewhere 0.5 eV. Charges that weren't tried can be lower, as the film itself can trap further carriers. A bond is any contact within 0.45 Å of the covalent radii's sum that no third atom bridges at over 80°. Formation energies have the Fermi level at the method's own valence edge, and exchange atoms with fcc Al and double hcp La. They leave out what the glass itself gained, where undoing the defect shows a gain. If the Al held all the change, its formal valence would be the charge plus 3. An atom's spin or share is that in its Voronoi cell.", "charges_tried": ["+1", "0", "−1"], "site": "3 of 6", "place_angstrom": [10.5, 10.83, 1.85], "bonds_of_the_La_that_was_there_in_r2scan": "O at 2.25, O at 2.39, O at 2.39, O at 2.42, O at 2.68, O at 2.69 Å", "the_host_cells_atoms_by_number_of_bonds_in_r2scan": {"La": {"5": 4, "6": 26, "7": 11, "8": 1}, "O": {"3": 3, "4": 49, "5": 10, "6": 1}}, "structure_before_relaxing_made_from_the_r2scan_host": {"lattice_angstrom": [[12.016, 0.162, -0.108], [0.164, 12.496, -0.089], [-0.107, -0.09, 12.37]], "positions_angstrom": {"La1": [8.09, 1.04, 2.44], "La2": [10.42, 8.41, 5.29], "La3": [-0.1, 2.39, 2.33], "La4": [3.98, 11.62, 10.92], "La5": [6.99, 3.82, 8.95], "La6": [6.84, 1.63, 11.67], "La7": [10.46, 0.33, 5.22], "La8": [6.87, 6.96, 11.58], "La9": [8.24, 8.17, 2.29], "La10": [6.95, 2.65, 5.37], "La11": [9.88, 7.03, 9.17], "La12": [1.73, 8.96, 7.64], "La13": [0.61, 5.46, 6.5], "La14": [4.09, 5.59, 7.23], "La15": [5.44, 10.59, 2.0], "La16": [4.31, 4.54, 11.42], "La17": [5.06, 8.24, 4.88], "La18": [2.74, 5.06, 3.24], "La19": [1.53, 2.1, 5.25], "La20": [10.28, 0.56, 11.14], "La21": [1.36, 2.12, 11.33], "La22": [0.82, 9.83, 11.17], "La23": [10.09, 4.97, 3.71], "La24": [1.81, 8.53, 3.94], "La25": [10.39, 3.1, 8.25], "La26": [7.29, 0.26, 8.06], "La27": [10.23, 10.38, 8.37], "La28": [7.69, 10.49, 11.68], "La29": [0.91, -0.04, 8.38], "La30": [6.61, 9.13, 8.41], "La31": [4.17, 1.62, 1.96], "La32": [3.94, 2.12, 8.11], "La33": [3.46, 7.8, 0.71], "La34": [1.84, 11.6, 1.88], "La35": [6.62, 4.45, 1.97], "La36": [7.77, 6.21, 6.21], "La37": [7.89, 10.69, 4.97], "La38": [4.38, 11.75, 5.57], "La39": [9.56, 4.2, 12.11], "La40": [11.58, 7.22, 1.03], "La41": [1.01, 6.06, 10.17], "O42": [9.82, 9.05, 0.65], "O43": [1.26, 7.61, 11.94], "O44": [11.86, 8.51, 9.18], "O45": [8.92, 2.59, 10.29], "O46": [5.72, 7.41, 7.06], "O47": [6.34, 10.86, 6.94], "O48": [0.58, 9.56, 2.28], "O49": [10.22, 6.06, 5.81], "O50": [6.15, 2.35, 3.12], "O51": [3.91, 8.79, 2.81], "O52": [0.32, 0.38, 3.64], "O53": [2.62, 3.73, 6.58], "O54": [11.26, 2.4, 12.38], "O55": [11.62, 11.53, 9.78], "O56": [3.37, 6.47, 4.98], "O57": [8.02, 0.51, 4.67], "O58": [4.53, 4.22, 9.1], "O59": [2.13, 6.62, 8.14], "O60": [2.72, 0.95, 9.76], "O61": [5.93, 1.59, 9.54], "O62": [8.09, 8.43, 10.17], "O63": [5.25, 2.86, 0.33], "O64": [6.81, 4.64, 11.18], "O65": [5.87, 10.48, 10.16], "O66": [5.72, 10.38, 4.26], "O67": [11.59, 5.16, 8.44], "O68": [8.32, 2.35, 7.31], "O69": [7.88, 10.73, 2.4], "O70": [11.08, 4.86, 1.6], "O71": [0.34, 4.13, 4.52], "O72": [11.8, 1.82, 9.55], "O73": [8.12, 6.11, 1.14], "O74": [1.67, 6.81, 2.33], "O75": [3.26, 9.58, 5.79], "O76": [7.74, 4.77, 4.2], "O77": [6.17, 4.46, 6.73], "O78": [0.59, 7.74, 5.82], "O79": [8.89, 12.37, 12.69], "O80": [10.71, 6.13, 11.22], "O81": [5.46, 1.21, 6.56], "O82": [3.86, 12.18, 3.16], "O83": [8.54, 5.4, 8.36], "O84": [1.99, 4.29, 11.29], "O85": [2.57, 0.61, 6.73], "O86": [9.27, 11.73, 6.82], "O87": [14.35, 10.63, 9.37], "O88": [2.57, 0.74, 0.43], "O89": [5.75, -0.14, 0.42], "O90": [3.02, 10.16, 12.54], "O91": [4.43, 5.47, 1.65], "O92": [7.6, 8.12, 4.58], "O93": [12.02, 11.83, 0.25], "O94": [8.65, 11.66, 9.81], "O95": [4.6, 6.82, 11.29], "O96": [10.21, 10.54, 4.2], "O97": [9.96, 2.22, 3.42], "O98": [6.44, 8.77, 0.72], "O99": [10.35, 7.37, 3.17], "O100": [0.09, 10.6, 7.09], "O101": [2.34, 2.74, 2.95], "O102": [8.15, 2.97, 0.99], "O103": [11.69, 1.76, 6.62], "O104": [8.92, 8.48, 7.31], "Al105": [10.5, 10.83, 1.85]}}, "gap_in_hse06_ev": 4.67, "gap_in_r2scan_ev": 3.67, "levels": [{"charges": "+1/0", "above_valence_edge_in_hse06_ev": 0.85, "below_conduction_edge_in_hse06_ev": 3.82, "above_valence_edge_in_r2scan_ev": 0.18, "notes_on_hse06": ["Here the spin changes on the atoms beside the Al, and hardly on the Al itself."]}, {"charges": "0/−1", "above_valence_edge_in_hse06_ev": 4.33, "below_conduction_edge_in_hse06_ev": 0.34, "above_valence_edge_in_r2scan_ev": 3.52, "notes_on_hse06": ["Here a carrier lies mainly on the film's atoms beyond the defect's first neighbours at charge −1, in a trap that the film has anyway or that the defect made."]}], "vertical_levels": [{"from_charge": "+1", "to_charge": "0", "above_valence_edge_in_hse06_ev": 2.58, "below_conduction_edge_in_hse06_ev": 2.09}], "states_in_hse06": [{"charge": "+1", "unpaired_electrons": 1, "carriers": "on or beside the defect", "lowest_of_the_charges_tried_at_fermi_levels": "below 0.85 eV", "formation_energy_in_r2scan_ev": 0.03, "correction_included_in_hse06_ev": -0.14, "bonds_of_the_added_Al": "O at 1.77, O at 1.77, O at 1.79, O at 1.79 Å", "atoms_with_most_spin": [{"atom": "O69", "spin": 0.75, "from_the_added_atom_angstrom": 2.9, "bonds": "La at 2.60, La at 2.61, La at 2.67, La at 2.88, La at 2.98 Å"}, {"atom": "O96", "spin": 0.23, "from_the_added_atom_angstrom": 1.8, "bonds": "Al at 1.79, La at 2.44, La at 2.58, La at 2.69 Å"}], "other_minima": [{"uncorrected_energy_over_this_in_hse06_ev": 0.05, "unpaired_electrons": 1, "carriers": "some trapped elsewhere in the film"}], "unpaired_electrons_tried_in_either_method": [1], "starts": {"HSE06": 3, "r²SCAN": 9}, "largest_force_ev_per_angstrom": 0.019, "relaxed_positions_of_atoms_that_moved_over_0.15_angstrom": {"La1": [8.9, 0.77, 2.06], "La2": [10.33, 8.35, 5.17], "La3": [0.07, 2.57, 2.29], "La4": [3.98, 11.4, 10.81], "La6": [6.48, 1.58, 11.74], "La7": [10.25, 0.92, 5.29], "La8": [6.7, 6.95, 11.64], "La10": [6.77, 2.7, 5.17], "La15": [5.12, 10.61, 1.88], "La17": [5.19, 8.35, 4.89], "La18": [3.29, 5.03, 3.28], "La19": [1.57, 2.2, 5.37], "La20": [10.05, 0.66, 10.94], "La24": [1.91, 8.36, 3.95], "La26": [7.35, 0.28, 7.87], "La27": [10.34, 10.38, 8.21], "La28": [7.78, 10.37, 11.55], "La30": [6.79, 9.16, 8.31], "La31": [3.94, 1.66, 2.07], "La34": [1.41, 11.77, 2.28], "La37": [7.87, 10.89, 4.72], "La40": [11.64, 7.04, 1.06], "O42": [10.15, 9.09, 0.76], "O45": [8.92, 2.62, 10.11], "O47": [6.39, 10.86, 6.79], "O48": [0.44, 9.55, 2.51], "O50": [5.2, 3.23, 3.44], "O52": [0.35, 0.66, 3.95], "O54": [11.0, 2.28, 12.39], "O55": [11.58, 11.52, 9.97], "O56": [3.52, 6.55, 5.01], "O57": [7.92, 0.66, 4.22], "O60": [2.72, 0.91, 9.92], "O61": [6.01, 1.55, 9.41], "O62": [8.04, 8.26, 10.22], "O63": [5.0, 2.93, 0.47], "O66": [5.72, 10.51, 4.08], "O68": [8.61, 2.18, 6.9], "O69": [7.98, 10.83, 2.13], "O71": [0.17, 4.06, 4.75], "O74": [1.81, 6.67, 2.35], "O79": [8.32, 12.54, 12.14], "O82": [3.61, 12.17, 3.21], "O86": [9.34, 11.67, 6.45], "O88": [1.8, 1.1, 1.0], "O89": [5.2, -0.05, 0.42], "O91": [4.64, 5.71, 1.47], "O93": [11.06, 11.89, 1.34], "O94": [8.65, 11.45, 9.44], "O95": [4.44, 6.84, 11.21], "O96": [9.8, 10.18, 3.42], "O97": [10.07, 2.41, 3.36], "O98": [6.54, 8.95, 0.64], "O100": [0.26, 10.65, 7.18], "O101": [2.29, 2.98, 3.11], "O102": [7.98, 2.76, 1.02], "O103": [11.74, 1.84, 6.76], "Al105": [10.81, 10.24, 1.93]}}, {"charge": "0", "unpaired_electrons": 0, "lowest_of_the_charges_tried_at_fermi_levels": "above 0.85 eV and below 4.33 eV", "formation_energy_in_r2scan_ev": 0.21, "bonds_of_the_added_Al": "O at 1.77, O at 1.78, O at 1.78, O at 1.79 Å", "unpaired_electrons_tried_in_either_method": [0], "starts": {"HSE06": 1, "r²SCAN": 11}, "largest_force_ev_per_angstrom": 0.044, "relaxed_positions_of_atoms_that_moved_over_0.15_angstrom": {"La1": [8.8, 0.66, 2.09], "La3": [0.07, 2.42, 2.25], "La4": [3.95, 11.44, 10.84], "La6": [6.51, 1.65, 11.74], "La7": [10.51, 0.55, 5.12], "La9": [8.38, 8.3, 2.24], "La10": [6.81, 2.68, 5.21], "La17": [5.21, 8.34, 4.9], "La18": [3.28, 5.02, 3.26], "La19": [1.59, 2.21, 5.35], "La20": [10.04, 0.68, 10.89], "La22": [0.78, 9.69, 11.12], "La23": [10.14, 4.83, 3.78], "La24": [1.95, 8.34, 3.99], "La26": [7.32, 0.26, 7.88], "La27": [10.31, 10.38, 8.23], "La30": [6.78, 9.16, 8.33], "La31": [3.97, 1.68, 2.06], "La34": [1.6, 11.67, 2.18], "La37": [7.9, 10.89, 4.69], "La40": [11.66, 7.02, 1.11], "O42": [10.19, 9.15, 0.93], "O45": [8.97, 2.68, 10.15], "O48": [0.55, 9.54, 2.51], "O50": [5.21, 3.24, 3.45], "O52": [0.56, 0.53, 3.96], "O53": [2.68, 3.8, 6.73], "O54": [11.05, 2.27, 12.33], "O55": [11.57, 11.52, 9.97], "O56": [3.53, 6.53, 5.01], "O57": [7.98, 0.67, 4.33], "O62": [8.08, 8.31, 10.26], "O63": [5.03, 2.97, 0.48], "O69": [7.69, 10.99, 2.17], "O71": [0.24, 4.07, 4.79], "O74": [1.84, 6.68, 2.35], "O79": [8.36, 12.58, 12.11], "O86": [9.33, 11.68, 6.52], "O88": [1.85, 1.06, 0.93], "O89": [5.22, -0.01, 0.36], "O90": [2.79, 10.22, 12.5], "O91": [4.65, 5.73, 1.5], "O93": [11.08, 11.93, 1.56], "O94": [8.63, 11.45, 9.46], "O96": [10.03, 10.19, 3.68], "O97": [10.2, 2.24, 3.41], "O98": [6.54, 8.87, 0.64], "O99": [10.38, 7.2, 3.16], "O101": [2.28, 2.96, 3.07], "O102": [8.02, 2.77, 1.08], "Al105": [10.89, 10.27, 2.12]}}, {"charge": "−1", "unpaired_electrons": 1, "carriers": "some trapped elsewhere in the film", "lowest_of_the_charges_tried_at_fermi_levels": "above 4.33 eV", "formation_energy_in_r2scan_ev": 3.73, "correction_included_in_hse06_ev": 0.26, "bonds_of_the_added_Al": "O at 1.77, O at 1.78, O at 1.79, O at 1.79 Å", "atoms_with_most_spin": [{"atom": "La17", "spin": 0.23, "from_the_added_atom_angstrom": 6.6, "bonds": "O at 2.31, O at 2.42, O at 2.47, O at 2.48, O at 2.61, O at 2.63 Å"}, {"atom": "La18", "spin": 0.11, "from_the_added_atom_angstrom": 6.8, "bonds": "O at 2.32, O at 2.33, O at 2.35, O at 2.39, O at 2.74 Å"}, {"atom": "La35", "spin": 0.11, "from_the_added_atom_angstrom": 7.2, "bonds": "O at 2.36, O at 2.40, O at 2.45, O at 2.46, O at 2.57, O at 2.71 Å"}], "unpaired_electrons_tried_in_either_method": [1], "starts": {"HSE06": 2, "r²SCAN": 16}, "largest_force_ev_per_angstrom": 0.021, "relaxed_positions_of_atoms_that_moved_over_0.15_angstrom": {"La1": [8.82, 0.68, 2.11], "La2": [10.29, 8.34, 5.23], "La3": [0.11, 2.42, 2.25], "La4": [3.99, 11.45, 10.83], "La6": [6.53, 1.67, 11.77], "La7": [10.57, 0.44, 5.11], "La10": [6.83, 2.63, 5.22], "La18": [3.32, 5.08, 3.32], "La19": [1.58, 2.21, 5.36], "La20": [10.06, 0.69, 10.92], "La23": [10.18, 4.83, 3.79], "La24": [1.9, 8.35, 4.01], "La27": [10.33, 10.39, 8.26], "La30": [6.78, 9.13, 8.32], "La31": [3.98, 1.7, 2.08], "La34": [1.63, 11.65, 2.15], "La36": [7.73, 6.08, 6.13], "La37": [7.89, 10.88, 4.7], "La40": [11.66, 7.05, 1.12], "O42": [10.11, 9.18, 0.94], "O45": [8.99, 2.69, 10.17], "O48": [0.53, 9.52, 2.42], "O50": [5.27, 3.16, 3.46], "O52": [0.62, 0.49, 3.96], "O53": [2.7, 3.77, 6.75], "O54": [11.08, 2.29, 12.34], "O55": [11.61, 11.54, 10.0], "O56": [3.22, 6.56, 5.11], "O57": [8.03, 0.66, 4.35], "O60": [2.72, 0.92, 9.91], "O62": [8.07, 8.3, 10.26], "O63": [5.02, 2.96, 0.48], "O69": [7.68, 10.99, 2.19], "O71": [0.24, 4.07, 4.83], "O74": [1.82, 6.68, 2.36], "O76": [7.91, 4.55, 4.26], "O79": [8.37, 12.59, 12.14], "O86": [9.33, 11.66, 6.54], "O88": [1.85, 1.08, 0.95], "O89": [5.24, -0.02, 0.36], "O90": [2.81, 10.25, 12.49], "O91": [4.55, 5.67, 1.41], "O92": [7.78, 8.28, 4.59], "O93": [11.09, 11.95, 1.51], "O94": [8.68, 11.48, 9.51], "O96": [10.1, 10.31, 3.71], "O97": [10.27, 2.19, 3.41], "O98": [6.54, 8.88, 0.64], "O99": [10.37, 7.22, 3.16], "O100": [0.22, 10.68, 7.14], "O101": [2.31, 2.99, 3.11], "O102": [8.03, 2.81, 1.12], "O104": [9.03, 8.49, 7.45], "Al105": [10.87, 10.29, 2.1]}}]}